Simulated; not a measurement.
{"formula": "Rb2SrV3F12", "space_group": "C2/m", "property": "effective masses", "method": {"name": "r²SCAN+U without spin–orbit coupling or phonons, as the bare bands' conductivity masses, averaged over each edge's carriers at 300 K", "program": "The DFT code and BoltzTraP2 26.3.1"}, "notes": ["A carrier's mass is the harmonic mean over directions.", "The distance to the next band is the least at one k-point, among the states within 0.1 eV of the edge.", "A density-of-states mass is that of one band with both spins which would hold as many carriers.", "The moments are held in their order, which a real crystal may have lost at 300 K. Another order, even of nearly the same energy, can halve or double a heavy mass.", "Values are capped at 50 mₑ. A heavier mass is only rough, and the interpolation's noise can make it far too light.", "These masses can depend strongly on the U, and with the same U two codes differed by a quarter in one of our tests. Real carriers in such a crystal may hop as small polarons, which are left out.", "Coordinates of k are in the reciprocal axes of the conventional cell.", "The remaining notes are on the crystal's structure and ground state.", "In our tests on five chlorides and bromides, the gap in r²SCAN with a U was up to 1.5 eV too narrow. We have tested no fluoride, whose gap may be several eV too narrow.", "r²SCAN+U can choose the wrong magnetic order, or give one to a crystal that really has none.", "With a U, an order of the d orbitals can distort a crystal far more than it really does."], "caution": "Some of these results are doubtful; see the notes after them.", "structure": {"cell": {"a": 12.601, "b": 7.453, "c": 7.648, "beta": 125.95}, "sites": [["Rb", "4i", 0.3967, 0, 0.6581], ["Sr", "2a", 0, 0, 0], ["V", "2c", 0, 0, 0.5], ["V", "4e", 0.25, 0.25, 0], ["F", "4i", 0.1076, 0, 0.3801], ["F", "4i", 0.2356, 0, 0.0799], ["F", "8j", 0.114, 0.2063, 0.6986], ["F", "8j", 0.1163, 0.296, 0.0401]], "relaxed_in": "r²SCAN+U (U = 1 eV on V)", "starting_structure": "a calculated one from the Alexandria database"}, "values": {"electron_mass_mₑ": 7.7, "electron_masses_by_direction_mₑ": {"at 16° from the normal to the ab plane": 3.4, "along b": 11, "at 16° from a": "over 50"}, "electron_density_of_states_mass_mₑ": 7.0, "effective_density_of_conduction_states_at_300_K_per_cm3": 4.6e+20, "conduction_bottom_at": "zone-boundary point k = (1, 0, 0)", "distance_to_the_next_conduction_band_of_its_spin_eV": 0.0, "distance_to_the_conduction_bottom_of_the_other_spin_eV": 1.79, "hole_mass_mₑ": 7.6, "hole_masses_by_direction_mₑ": {"at 16° from the normal to the ab plane": 3.4, "along b": 9.7, "at 16° from a": "over 50"}, "hole_density_of_states_mass_mₑ": 5.8, "effective_density_of_valence_states_at_300_K_per_cm3": 3.5e+20, "valence_top_at": "zone-boundary point k = (1, 0, 0)", "distance_to_the_next_valence_band_of_its_spin_eV": 0.11, "distance_to_the_valence_top_of_the_other_spin_eV": "over 3"}, "ground_state": {"method": "r²SCAN+U", "program": "dft", "energy_above_hull_meV_per_atom": 15, "magnetic_order": "ferromagnetic", "kind_of_order_is_decided_in_this_method": false}, "notes_on_the_results": {"notes": ["Electrons, whose edge lies at the zone-boundary point k = (1, 0, 0): 3.39 mₑ at 16° from the normal to the ab plane, 11.1 along b and 160 at 16° from a, with a harmonic mean of 7.67. Their density-of-states mass, that of one band with both spins which would hold as many carriers as all their valleys do, is 6.99 mₑ. At the edge's own wavevector, the next band of its spin lies 0.06 eV higher. Among the states within 0.1 eV of the edge, that vertical distance falls to zero. The other spin's edge lies about 1.79 eV higher.", "Holes, whose edge lies at the zone-boundary point k = (1, 0, 0): 3.44 mₑ at 16° from the normal to the ab plane, 9.69 along b and 840 at 16° from a, with a harmonic mean of 7.60. Their density-of-states mass, that of one band with both spins which would hold as many carriers as all their valleys do, is 5.83 mₑ. At the edge's own wavevector, the next band of its spin lies 0.18 eV lower. Among the states within 0.1 eV of the edge, that vertical distance falls to about 0.11 eV. The other spin's edge lies about 4.83 eV lower.", "The gap of these bands, 0.30 eV, is well under HSE06's, 1.04, but HSE06 can overstate the gaps of such compounds, so either may be the nearer.", "The real crystal may be a metal, without these band edges.", "The remaining notes are on the crystal's structure and ground state.", "The crystal's relaxation moved far from the starting structure.", "The crystal's relaxation began in space group R-3m with 18 atoms in the primitive cell, and didn't keep that symmetry.", "The magnetic order is undecided, since the lowest states are too close to rank with confidence."], "on_the_method": {"known_error": "We have no test on magnets or on bands as narrow as its electrons' and holes', whose masses depend strongly on the functional and the U, and whose real carriers often hop as small polarons."}}, "run_times": {"this_property": ["r²SCAN+U single point with band energies, 5 runs (18 atoms, 200 k-points, spin-polarised): from 38 s (bands at 57 k-points) to 2.5 min (bands at 320 k-points) on 16 vCPUs (Intel Xeon), summing to 7.5 min.", "BoltzTraP2, band interpolation and Boltzmann transport (18 atoms, 5 bands, 388 irreducible k-points): 6 s on 4 vCPUs (AMD EPYC).", "Together these used 2.0 vCPU-hours."]}}